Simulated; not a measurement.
{"formula": "(H3O)2C2O2N8", "space_group": "C2/m", "property": "spin–orbit splittings at the band edges", "method": {"name": "r²SCAN with spin–orbit coupling", "program": "dft", "known_error": "In our tests on 11 semiconductors with no atom heavier than tellurium, r²SCAN's split-off energies were typically 5% under the measured ones (in Carrier and Wei, arXiv:cond-mat/0403409), while its gaps are usually too narrow, and its spin splittings have had only one test against measurement (Sakano et al., arXiv:1205.3005)."}, "notes": ["The bands, and so the gap, were made self-consistent with spin–orbit coupling, with no atom moved.", "The crystal has an inversion, which with time reversal keeps every level twofold, so no band's spins are split.", "Coordinates of k are in the reciprocal axes of the conventional cell.", "The remaining notes are on the crystal's structure and ground state.", "In a crystal of molecules, the gap in r²SCAN+rVV10 was typically 35 to 45% narrower than by G₀W₀ in our tests."], "caution": "The crystal's structure or ground state is in some doubt; see the notes after the results.", "structure": {"cell": {"a": 7.568, "b": 5.935, "c": 8.542, "beta": 116.79}, "sites": [["C", "4i", 0.0233, 0, 0.0906], ["H", "4i", 0.3785, 0, 0.8088], ["H", "4i", 0.3305, 0, 0.5841], ["H", "4i", 0.4236, 0, 0.2555], ["O", "4i", 0.3036, 0, 0.9349], ["O", "4i", 0.4288, 0, 0.712], ["N", "4i", 0.0197, 0, 0.6731], ["N", "4i", 0.1125, 0, 0.8477], ["N", "4i", 0.1689, 0, 0.3706], ["N", "4i", 0.2014, 0, 0.2299]], "relaxed_in": "r²SCAN+rVV10", "starting_structure": "a measured one from the Crystallography Open Database"}, "values": {"r²SCAN_gap_without_the_coupling_eV": 3.3, "r²SCAN_gap_with_the_coupling_eV": 3.3, "valence_top_at": "zone-boundary point k = (1, 0, −1)", "conduction_bottom_at": "zone-boundary point k = (1, 0, −1)", "valence_spin_splitting_meV": 0, "valence_spin_splitting_coefficient_α_eV_Å": 0, "conduction_spin_splitting_meV": 0, "conduction_spin_splitting_coefficient_α_eV_Å": 0}, "ground_state": {"method": "r²SCAN+rVV10", "program": "dft", "energy_above_hull_meV_per_atom": 440, "magnetic_order": "none"}, "notes_on_the_results": {"notes": ["Without the coupling, neither edge is a threefold level that lies clear of the other bands, so no split-off energy is given.", "The remaining notes are on the crystal's structure and ground state.", "Its volume ends 12% smaller and its cell's b ends 7% shorter than in the measured structure from which it began. The calculation leaves out thermal and zero-point expansion.", "Learned potentials relaxed some other structures of this formula and put them higher, and DFT didn't calculate them, so one may still be lower."]}, "run_times": {"this_property": ["r²SCAN single point (20 atoms, 63 k-points): 7 s on 4 vCPUs (AMD EPYC).", "r²SCAN single point (20 atoms, 240 k-points): 9 s on 16 vCPUs (AMD EPYC).", "r²SCAN single point with band energies (20 atoms, 63 k-points, bands at 106 k-points): 8 s on 16 vCPUs (AMD EPYC).", "r²SCAN single point with band energies (20 atoms, 63 k-points, bands at 20 k-points): 10 s on 4 vCPUs (AMD EPYC).", "r²SCAN+SOC single point with band energies (20 atoms, 63 k-points, with a search for the band edges over many further k-points): 12 s on 16 vCPUs (AMD EPYC).", "Together these used 8.9 vCPU-minutes."]}}